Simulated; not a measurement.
{"film": "amorphous In–Ga–Zn oxide (In:Ga:Zn = 3:2:1)", "defect": "one added H", "series": "Added H atoms in amorphous In–Ga–Zn oxide (In:Ga:Zn = 3:2:1), from site to site", "method": "Plane-wave PAW DFT in our DFT code, at the one k-point (¼, ¼, ¼) and at the film's own fixed lattice. r²SCAN found the structures, with the middle of a smooth cutoff at 330 eV in the searches and then at 540 eV. HSE06, DD-PBE0 and HISS are single points at those structures, at 510 eV. DD-PBE0 has 1/ε∞ = 0.267 of exact exchange, by the film's calculated ε∞, and HISS is a double range-separated hybrid. An even number of electrons was relaxed without spin, and then tested for a lower magnetic state in r²SCAN, but in the hybrids only at saddles with a narrow gap. \"HSE06, relaxed\" is no single point, but has each structure converged again in HSE06. At each charge DFT relaxed starting structures about the site, and for a full shell that stayed there a learned potential proposed more. The lowest form at the site was taken, which needn't be the lowest in the cell. Where hops were searched, it then settled, step by step, into any lower minimum that it reaches with its electrons kept, either over less than 0.2 eV or, if that minimum is no hop away, by a way no higher than its lowest hop. Values are for the settled form unless they say otherwise. H was searched throughout one sphere, of radius 3.5 Å about an O, so its forms lie at different places. At +1 it's a hydroxyl. At −1 it was searched as H⁻ on metal, and separately as a hydroxyl beside two electrons that metals trap within 4.2 Å of the H, and a level takes the lower of those in each method unless it says otherwise. That second search mostly began by drawing two metals together as the O between them made way. It had no learned potential, hops or settling, so how fast its form arises is unknown, and charge 0 wasn't started from it. A formation energy has the Fermi level at the conduction edge, counts O from ½O₂ and H from ½H₂ at rest, and has Kumagai and Oba's correction for a charge's images. A level (q/q′) is the Fermi level at which those charges tie. Levels are counted from the same method's conduction edge in the perfect cell, with its atoms at rest, so a negative one is in the gap and a positive one in the band. That edge is at Γ, from a 2×2×2 mesh. Electrons that spread over more than a quarter of the atoms are the band's, and give no value. Atoms' shares and charges, lengths and harmonic wavenumbers are r²SCAN's. A free energy adds the ideal gas and three modes for each atom that comes or goes, and no other change in the film's vibrations or edges. To see whether the glass itself had relaxed, each full shell's form was undone, with any missing O put back in the best of up to 25 holes. A form one hop away wasn't, and may include such a gain. It's the end of one of the lowest few hops, and others may end lower. In, Ga and Zn count as bonded to O within 2.65, 2.35 and 2.5 Å, and to H within 2.45, 2.2 and 2.25. A bond to O is broken or made if it passes that by 0.15 Å on both sides. Coordinates are in Å from the O, the vacant site, the H or the middle of two H.", "film's_making": "The film is modelled by 8 cubic, periodic and stoichiometric cells of 174 atoms, with no surface and no hydrogen of their own. A learned potential cooled each from a melt, at 10 K/ps from 1,900 to 700 K, at no pressure. r²SCAN relaxed the cells to zero pressure, though a cube keeps a shear stress of about 1 GPa, and aged them: it put a vacancy (neutral, and +2) or a proton at each O, or a hydride beside each metal atom, relaxed, undid that and relaxed again, and kept any form that was over 0.04 eV lower with no O–O or metal–metal bond. A wider search can still find lower ones. A sputtered or ALD film isn't made so, and its structure may differ.", "known_errors": "At 34 sites r²SCAN's search was repeated with twice the effort and another seed. Of their 60 forms, 49 kept their energy within 0.05 eV. Seven came out lower, by up to 0.4 eV (about 30% of r²SCAN's gap), and four higher, by up to 0.75. Forms in five compositions were relaxed again in cells eight times as large, in r²SCAN at the lower cutoff and with no new search. Some bare vacancies then gave their electrons to the band, and fell by 0.4 to 1.5 eV (30% of r²SCAN's gap or more), so the small cell can hold forms that a film wouldn't. They were all three neutral ones whose filled level lay within 0.3 eV of the conduction edge, three of 13 from there to 0.7, and seven of nine at +1 within 0.6, but none of 13 deeper forms. With electrons kept at the defect, 39 levels moved by 0.05 eV (root mean square; 4% of that gap), and 81 formation energies by 0.06, but 20 others, in which more than five atoms move over 0.5 Å, by 0.18 (15%). At the same structures, 16 r²SCAN levels differed in VASP by 0.04 eV, and 40 formation energies by 0.07 (root mean squares; 3 and 5% of the gap). From each method's conduction edge, 29 levels lay on average 0.57 eV higher in r²SCAN than in the RPA with G₀W₀'s edge, and 0.40 higher in HSE06 (19 and 14% of G₀W₀'s gap). DD-PBE0's and HISS's differed from the RPA's by 2 and 5% of it (root mean squares), though their gaps are 17% wider. Those tests were made before the hydroxyl was searched at −1. With about twice the starts its energy stayed within 0.05 eV at 17 of 24 sites, fell at six, by up to 0.3 eV (about 25% of r²SCAN's gap), and rose at one, by 0.4. A site then also starts from the whole cell's other minima, which lowered about one in eight, by a median of 0.3 eV and up to 1.2. Others may be missed by as much. In cells eight times as large, 20 forms with two electrons trapped beside one H were relaxed again too. Five of the nine whose filled level lay over r²SCAN's conduction edge or within 0.3 eV of it gave them to the band, but none of 11 deeper ones. With their electrons kept, their levels moved by 0.05 eV (root mean square; 3% of r²SCAN's gap). With the hydroxyl, 13 r²SCAN levels differed in VASP by 0.02 eV (2% of the gap), and 11 lay on average 0.57 eV over the RPA's, HSE06's 0.36 over, DD-PBE0's 0.04 under and HISS's 0.06 over (19, 12, 1 and 2% of G₀W₀'s gap). The correction for images puts its whole charge at the H, which by a model of two point charges lowers its level by about 0.02 eV.", "lab_check": "We found no measured thermodynamic level or formation energy of this defect in an amorphous film, so those and their trends with composition are unchecked. r²SCAN and HSE06 make H a shallow donor in crystalline ZnO, In₂O₃ and β-Ga₂O₃, as H or muonium is observed to be, while DD-PBE0 and HISS put its (+1/−1) level 0.3 eV under β-Ga₂O₃'s conduction edge. In dense amorphous InGaZnO₄ each method makes the lowest H⁺ stabler than the lowest H⁻ up to the conduction edge, in all eight cells, and in HSE06 no neutral atom was stable at any of 58 sites, as measured carriers and muons imply. A hydroxyl beside two trapped electrons, which was searched after that check, is stabler than the cell's lowest H⁺ at the edge in one of them in DD-PBE0 and HISS, and in none in r²SCAN or HSE06. With no bar set, H⁻'s filled level there (at the 50 or so sites where it stood out from the valence band) was on average 27% shallower in HSE06 than a measured state that grows with H but may be OH's, and 3 to 6% deeper in HISS and DD-PBE0. Five of hydrogen's harmonic wavenumbers in crystalline ZnO and In₂O₃ were 5.3% from measured ones in r²SCAN (root mean square, with the stretches' anharmonicity taken out), which just misses our bar of 5%. HSE06's gap of amorphous InGaZnO₄ is 21% under measured ones, and DD-PBE0's and HISS's are 8 to 9% over.", "cell": {"atoms": "In36 Ga24 Zn12 O102", "side_Å": 12.98, "film's_density_g/cm³": 6.15}, "site": "cell 5, site 73, an O that was chosen at random, apart from its cell's others", "cell's_gap_eV": {"r²SCAN": 1.36, "HSE06": 2.47, "DD-PBE0": 3.33, "HISS": 3.4, "HSE06, relaxed": 2.52}, "calculated_static_permittivity_in_the_correction": 14.0, "charges": [{"charge": "+1", "starting_structures": "55, of which 6 went to another place or bonding", "hydrogen_is": "a hydroxyl", "hydrogen": [{"nearest_O_Å": 0.973, "next_O_Å": 2.23, "between_those_O_Å": 3.13, "nearest_O's_metals": "Ga at 1.93 Å (4 O), In at 2.33 Å (6 O), In at 2.60 Å (6 O)", "Bader_charge_e": 0.59}], "from_the_chosen_site_Å": 3.46, "film's_change": {"furthest_move": "O by 0.57 Å", "move_over_0.5_Å": "1 O", "bonds_broken": "1 In–O and 1 Ga–O", "bonds_made": "1 In–O and 1 Ga–O"}, "atoms_within_3.5_Å_xyz": "H 0.00 0.00 0.00; O 0.34 0.58 0.71; O -1.62 -1.05 -1.10; Ga 2.25 0.80 0.53; O 1.27 -2.10 -0.57; Zn -2.01 1.01 -1.45; In -0.85 -0.21 2.55; Ga -0.44 -2.52 -1.11; O 2.71 0.73 -1.28; In 0.23 3.16 0.48; O 0.57 -1.73 2.68; O -1.57 2.79 -0.57; In 2.01 -2.43 1.32; O -2.39 1.21 2.14; O 0.96 3.00 -1.47", "H's_wavenumbers_cm⁻¹": [3623, 916, 690], "formation_energy_eV": {"r²SCAN": -0.64, "HSE06": -0.46, "DD-PBE0": -0.1, "HISS": -0.1, "HSE06, relaxed": -0.43}, "of_which_the_images'_correction_in_r²SCAN_eV": 0.09, "to_add_for_a_free_energy_eV": {"for its H, against 0.05 bar of H₂": {"100 °C": 0.44, "250 °C": 0.56}}}, {"charge": "0", "searched_without": "any start from the hydroxyl beside trapped electrons, which with one electron may be a form too, and the lowest", "starting_structures": "3, of which 1 trapped their charge elsewhere in the film and 2 gave electrons to the conduction band", "no_form": "r²SCAN found none here, and the hybrids weren't tried."}, {"charge": "−1", "searched_as": "H⁻ on metal", "starting_structures": "45, of which 7 went to another place or bonding and 8 gave electrons to the conduction band", "hydrogen_is": "H on metal", "hydrogen": [{"nearest_O_Å": 2.29, "its_metals": "Ga at 1.57 Å (3 O), Zn at 1.82 Å (4 O)", "Bader_charge_e": -0.41}], "from_the_chosen_site_Å": 2.83, "film's_change": {"furthest_move": "Ga by 1.18 Å", "move_over_0.5_Å": "1 Ga and 3 O", "bonds_broken": "1 In–O, 3 Ga–O and 1 Zn–O", "bonds_made": "1 In–O and 2 Ga–O"}, "atoms_within_3.5_Å_xyz": "H 0.00 0.00 0.00; Ga 1.19 0.88 -0.53; Zn -1.72 0.59 0.06; O -1.64 -1.55 0.39; O 0.51 0.56 2.45; O 0.98 0.82 -2.34; O 2.75 0.37 0.31; O 1.05 2.62 0.04; O -1.90 1.09 -1.81; Ga -0.35 -2.88 0.33; O 1.38 -2.52 0.86; O -1.49 2.44 0.91; Ga 2.35 0.49 2.17; In 0.33 2.71 2.02; Ga -0.58 1.70 -2.89", "H's_wavenumbers_cm⁻¹": [1929, 893, 661], "highest_filled_Kohn–Sham_level_with_over_8%_on_H,_where_near_or_over_the_valence_edge_eV": {"HISS": -3.13}, "formation_energy_eV": {"r²SCAN": 1.69, "HSE06": 1.58, "DD-PBE0": 1.2, "HISS": 1.12, "HSE06, relaxed": 1.54}, "of_which_the_images'_correction_in_r²SCAN_eV": 0.1, "to_add_for_a_free_energy_eV": {"for its H, against 0.05 bar of H₂": {"100 °C": 0.33}}}, {"charge": "−1", "searched_as": "a hydroxyl beside two trapped electrons", "starting_structures": "102, of which 57 gave electrons to the conduction band, 15 went to another place or bonding and 2 trapped their charge elsewhere in the film. The structure given was relaxed from a minimum of another search in this cell", "hydrogen_is": "a hydroxyl", "hydrogen": [{"nearest_O_Å": 0.983, "next_O_Å": 1.91, "between_those_O_Å": 2.87, "nearest_O's_metals": "Ga at 2.02 Å (5 O), In at 2.22 Å (7 O), In at 2.34 Å (5 O)", "Bader_charge_e": 0.61}], "trapped_electrons": {"of_the_highest_filled_level": "Ga with 3 O has 25% (and gains 0.70 e), In with 5 O has 15% (and gains 0.43 e)", "closest_of_those_metals": "Ga–In at 2.63 Å, against 3.28 in the perfect film"}, "from_the_chosen_site_Å": 3.49, "film's_change": {"furthest_move": "O by 1.76 Å", "move_over_0.5_Å": "6 O and 1 Ga", "bonds_broken": "1 In–O, 2 Ga–O and 1 Zn–O", "bonds_made": "5 In–O and 3 Ga–O"}, "atoms_within_3.5_Å_xyz": "H 0.00 0.00 0.00; O -0.20 -0.96 0.11; O 0.82 1.72 -0.10; O -1.73 0.68 1.54; Ga -1.72 -1.24 1.41; O 1.36 0.11 2.21; In 1.37 -1.83 1.41; In 0.30 -2.00 -1.92; Ga 2.15 1.40 1.15; O 1.49 -0.12 -2.44; In -0.84 2.77 0.68; Ga -1.77 -0.51 -2.53; In 0.66 1.91 -2.39; O 2.17 -2.23 -0.64; O -2.75 0.71 -1.44; O -0.78 -2.82 1.69; In -0.36 0.65 3.30", "H's_wavenumbers_cm⁻¹": [3376, 1000, 966], "trapped_electrons'_Kohn–Sham_level_eV": {"r²SCAN": -0.58, "HSE06": -1.19, "DD-PBE0": -1.98, "HISS": -1.79, "HSE06, relaxed": -1.3}, "formation_energy_eV": {"r²SCAN": 1.26, "HSE06": 1.18, "DD-PBE0": 0.82, "HISS": 1.02, "HSE06, relaxed": 1.13}, "of_which_the_images'_correction_in_r²SCAN_eV": 0.06, "relaxed_at_+1,_in_r²SCAN_at_the_lower_cutoff": {"over_the_form_given_at_+1_eV": 0.79, "film's_furthest_atom_from_its_first_place_Å": 1.09}}], "level_(+1/−1)_from_the_conduction_edge_eV": {"r²SCAN": 0.95, "HSE06": 0.82, "DD-PBE0": 0.46, "HISS": 0.56, "HSE06, relaxed": 0.78}, "that_level_with_each_form_at_−1_eV": {"searched as H⁻ on metal": {"r²SCAN": 1.17, "HSE06": 1.02, "DD-PBE0": 0.65, "HISS": 0.61, "HSE06, relaxed": 0.99}, "searched as a hydroxyl beside two trapped electrons": {"r²SCAN": 0.95, "HSE06": 0.82, "DD-PBE0": 0.46, "HISS": 0.56, "HSE06, relaxed": 0.78}}, "stable_charge_at_the_conduction_edge,_before_any_hop": {"r²SCAN": "+1", "HSE06": "+1", "DD-PBE0": "+1", "HISS": "+1", "HSE06, relaxed": "+1"}, "those_methods_agree_on_it": true, "note_on_the_runs": "A run of rough relaxations has up to four, with the time of all and the steps of the longest.", "run_times": ["rough r²SCAN relaxations of a search, in our DFT code, 61 runs (174 to 175 atoms): 57 to 2,068 s each on 4 vCPUs (AMD EPYC, Intel Xeon).", "relaxations with a learned potential, and not DFT, 2 runs (175 atoms): 7 s each on one shared H100.", "r²SCAN relaxation and single point, in our DFT code, 7 runs (174 to 175 atoms): 168 to 394 s each on 8 vCPUs (AMD EPYC, Intel Xeon).", "single points in HSE06, DD-PBE0, HISS, with the search for lower states, in our DFT code, 2 runs (175 atoms): 894 to 1,018 s each on 16 vCPUs (AMD EPYC, Intel Xeon).", "HSE06 relaxation and single point, in our DFT code, 2 runs (175 atoms): 457 to 622 s each on 16 vCPUs (AMD EPYC).", "r²SCAN force constants by finite differences, in our DFT code, 3 runs (175 atoms): 178 to 443 s each on 8 vCPUs (AMD EPYC).", "the molecule H₂ in each method, in our DFT code (2 atoms): 179 s on 8 vCPUs (AMD EPYC).", "single points in HSE06, DD-PBE0, HISS, with the search for lower states, in our DFT code, 2 runs (174 to 175 atoms): 41 to 46 s each on one H100.", "HSE06 relaxation and single point, in our DFT code, 2 runs (174 to 175 atoms): 25 to 32 s each on one H100.", "single points in r²SCAN, HSE06, DD-PBE0, HISS, with the search for lower states, in our DFT code (174 atoms): 139 s on one H100.", "single points in HSE06, with the search for lower states, in our DFT code (174 atoms): 41 s on one H100."]}